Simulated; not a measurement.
{"formula": "CaPtGa", "space_group": "Pnma", "property": "surface energy and work function", "of": {"face": "(1 0 1)", "termination": "Ca2Pt, with Ga at 0.39 Å beneath it as cut"}, "method": {"name": "r²SCAN on a slab", "program": "dft", "known_error": "In our r²SCAN tests, work functions were 0.2 eV too low on average and up to 0.7 (37 faces of 16 crystals), and five elements' mean surface energies within 21% of measurement; compounds' are untested."}, "notes": ["The surface stress is rough: in our test on one face of a metal, it went from 0.8 to 1.9 N/m with the mesh and the thickness.", "The cut breaks 13.1 Ca–Ga (3.18 to 3.30 Å), 13.1 Ca–Pt (2.98 to 3.17 Å), 10.9 Ca–Ca (3.60 to 3.67 Å) and 4.4 Pt–Ga (2.59 Å) bonds per nm², for the two new faces together.", "The slab is bare and stoichiometric. A learned potential (PET-OMat) chose its cut and starting positions, from which r²SCAN relaxed it. A reconstruction may have been missed, and no other thickness was tried.", "The values leave out spin–orbit coupling."], "structure": {"cell": {"a": 7.094, "b": 4.423, "c": 7.572}, "sites": [["Ca", "4c", 0.0133, 0.25, 0.1872], ["Pt", "4c", 0.2939, 0.25, 0.8945], ["Ga", "4c", 0.1629, 0.25, 0.575]], "relaxed_in": "r²SCAN", "starting_structure": "a measured one from the Crystallography Open Database", "slab": {"atoms": 24, "thickness_A": 10.4, "surface_cell": {"a": 4.42, "b": 10.38, "gamma": 90.0}}}, "values": {"surface_energy_J_per_m2": 0.82, "work_function_eV": 2.81, "tensile_surface_stress_averaged_over_directions_N_per_m": 0.6, "outer_atoms_move_out_from_slab_middle_A": {"Ca": 0.04, "Pt": -0.51}}, "ground_state": {"method": "r²SCAN", "program": "dft", "energy_above_hull_meV_per_atom": 0, "magnetic_order": "none"}, "run_times": {"this_property": ["The learned potential PET-OMat, first guess at the structure, which DFT may not use (12 atoms): 15 s on 4 vCPUs (AMD EPYC).", "The learned potential PET-OMat, screening and relaxations of candidate slabs, 3 runs (at most 112 atoms): from 60 s (1 face) to 5.3 min (14 faces) on 16 vCPUs (AMD EPYC), summing to 7.4 min.", "r²SCAN relaxation in a fixed cell (24 atoms, 36 k-points, cell with vacuum, 5 steps): 4 s on one H100 GPU.", "r²SCAN single point, 6 runs: from 19 s (12 atoms, 936 k-points) to 52 s (24 atoms, 104 k-points, cell with vacuum) on 16 vCPUs (AMD EPYC), summing to 3.3 min.", "r²SCAN relaxation in a fixed cell, 2 runs (24 atoms, cell with vacuum, 4 steps): 24 s (45 k-points) and 43 s (54 k-points) on 16 vCPUs (AMD EPYC).", "Together these used 3.2 vCPU-hours and 4 s of an H100.", "These runs were for 3 cuts of its faces together."]}}